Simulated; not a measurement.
{"material": "Ni₂In₃ on H-terminated diamond(110)", "family": "contacts to diamond", "design": {"semiconductor": "diamond", "face": "(110)", "contact": "Ni2In3", "termination": "H"}, "name": "Ni₂In₃ on H-terminated diamond(110)", "semiconductor": "diamond", "semiconductor_face": "(110)", "contact": "Ni2In3", "contact_structure": "relaxed from COD 1538148", "contact_space_group": "P-3m1", "spin": "none, so any magnetic order is left out", "terminating_element": "H", "segregated_element": null, "method": "Periodic cells of alternating semiconductor and contact, each with two interfaces and its own orientation of the contact, which takes the strain. The learned potential PET-MAD chose each cell's endings and arrangement. Our DFT code then relaxed all but the semiconductor's middle in r²SCAN (PAW, 480 eV). A barrier joins r²SCAN's Fermi level to the bulk's HSE06 band edges through the electrostatic potential in that middle, with spin–orbit coupling in the valence edge. It and the interface energy are means of the cell's two interfaces. The interface energy is against the bulk semiconductor and the strained contact, whose strain energy is the learned potential's, at the chemical potentials given, which are in the middle of any range that is left free, and against the pure element for any added atoms. That with no reservoir has each cell at the potentials that favour it least, of those that the two crystals allow. A relaxation has settled once its forces are under 0.12 eV/Å and the next step promises under 0.03 eV, or once they are under 0.35 eV/Å and two steps have gained under 0.03 eV.", "check_against_measurements": {"summary": "This method failed its comparison with measurements on such contacts. Against published hole barriers of 38 contacts on bare or terminated diamond, it was 0.62 eV off (root mean square), and 0.31 eV too high on average. The difference between two contacts or terminations was 0.66 eV off, which ties with the 0.67 eV of predicting none. Compounds and interface energies are unchecked. That comparison came before terminated faces were made to keep their order, and a rerun of most of those cases was no better. The calculated gap is 5.30 eV, against a measured 5.47 (as quoted by Baumann and Nemanich, Journal of Applied Physics 83, 2072, 1998). So these values are this method's, and aren't known to be a real contact's.", "properties": {}}, "notes": ["with one cell, the barrier is that of the arrangement found, and another search could give a different one", "every interface is clean and at 0 K; the search lets the outer 3 to 4 Å of each crystal mix, which for a reactive metal can take up most or all of the contact, as that may be only 11 Å thick", "the search is short and can miss the lowest arrangement, and the barriers have no image lowering or band bending", "the k-mesh is shifted to leave out the zone's centre, so states at a band's very edge aren't sampled; a negative barrier means that the Fermi level lies in the band, and its size is rough", "VASP supplied the band edges' small steps from the k-mesh to the true extrema, and the spin–orbit shift", "each face has one terminating atom for each of its outer atoms, and the search favoured arrangements that keep that layer on it under the contact"], "caution": "Some of these results are doubtful; see the notes after them.", "electron_barrier_eV": 4.91, "hole_barrier_eV": 0.39, "hse06_band_gap_eV": 5.3, "interface_energy_J_per_m2": 0.18, "interface_energy_with_no_reservoir_J_per_m2": 0.29, "values_are": "means over the cells", "cells_without_a_result": 0, "barrier_standard_error_eV": 0.14, "barrier_standard_error_is": "from the 0.14 eV by which such a contact's cells usually scatter", "chemical_potentials_against_the_elements_eV": {"C": 0.0, "Ni": -0.28, "In": -0.19}, "cells": [{"contact_face": "(01-11)", "contact_strains_percent": [-0.6, -5.2], "area_angstrom2": 53.8, "formula": "C180H24In28Ni16", "electron_barrier_eV": 4.91, "hole_barrier_eV": 0.39, "interface_energy_J_per_m2": 0.18, "rough_electron_barriers_at_the_semiconductors_upper_and_lower_faces_from_the_field_in_its_middle_eV": [4.97, 4.85], "k_mesh": [6, 2, 1], "largest_force_eV_per_angstrom": 0.212, "relaxation_settled": true, "thickest_mixed_layer_angstrom": 0.0, "contact_atoms": 44, "contact_atoms_over_3.6_angstrom_from_the_semiconductors": 44, "structure_from_the_learned_potential": {"lattice_angstrom": [[2.518, 3.561, 0.0], [-10.071, 7.121, 0.0], [1.478, -0.86, 39.634]], "species": ["In", "In", "Ni", "Ni", "In", "In", "Ni", "Ni", "In", "In", "In", "In", "H", "H", "H", "H", "H", "H", "H", "H", "H", "H", "H", "H", "C", "C", "C", "C", "C", "C", "C", "C", "C", "C", "C", "C", "C", "C", "C", "C", "C", "C", "C", "C", "C", "C", "C", "C", "C", "C", "C", "C", "C", "C", "C", "C", "C", "C", "C", "C", "C", "C", "C", "C", "C", "C", "C", "C", "C", "C", "C", "C", "C", "C", "C", "C", "C", "C", "C", "C", "C", "C", "C", "C", "C", "C", "C", "C", "C", "C", "C", "C", "C", "C", "C", "C", "C", "C", "C", "C", "C", "C", "C", "C", "C", "C", "C", "C", "C", "C", "C", "C", "C", "C", "C", "C", "C", "C", "C", "C", "C", "C", "C", "C", "C", "C", "C", "C", "C", "C", "C", "C", "C", "C", "C", "C", "C", "C", "C", "C", "C", "C", "C", "C", "C", "C", "C", "C", "C", "C", "C", "C", "C", "C", "C", "C", "C", "C", "C", "C", "C", "C", "C", "C", "C", "C", "C", "C", "C", "C", "C", "C", "C", "C", "C", "C", "C", "C", "C", "C", "C", "C", "C", "C", "C", "C", "C", "C", "C", "C", "C", "C", "C", "C", "C", "C", "C", "C", "C", "C", "C", "C", "C", "C", "H", "H", "H", "H", "H", "H", "H", "H", "H", "H", "H", "H", "In", "In", "In", "In", "Ni", "Ni", "In", "In", "Ni", "Ni", "In", "In", "In", "In", "Ni", "Ni", "In", "In", "Ni", "Ni", "In", "In", "In", "In", "Ni", "Ni", "In", "In", "Ni", "Ni", "In", "In"], "cartesian_positions_angstrom": [[-3.494, 7.052, -16.608], [0.282, 1.711, -16.606], [-6.006, 6.159, -16.354], [0.287, 4.378, -16.354], [-2.035, 3.35, -15.74], [-5.808, 8.692, -15.739], [-8.071, 7.623, -15.154], [-1.779, 5.842, -15.153], [2.057, 3.13, -14.534], [-4.242, 4.911, -14.534], [-0.176, 4.707, -13.54], [-6.465, 6.5, -13.534], [-5.038, 6.795, -10.323], [-6.298, 8.323, -10.326], [-2.502, 3.24, -10.32], [-1.245, 4.76, -10.319], [-2.511, 6.804, -10.313], [-7.561, 10.364, -10.323], [-7.56, 6.805, -10.322], [-1.252, 1.204, -10.328], [-8.812, 8.318, -10.331], [0.008, 3.253, -10.327], [-3.776, 4.76, -10.321], [-6.294, 4.755, -10.327], [1.256, 1.793, -9.416], [-6.297, 8.916, -9.408], [-3.775, 5.354, -9.405], [-1.254, 5.356, -9.403], [-2.51, 2.642, -9.405], [-2.515, 6.206, -9.4], [-5.038, 6.2, -9.407], [0.005, 2.657, -9.412], [-7.557, 9.767, -9.409], [-1.248, 1.797, -9.411], [-7.553, 6.206, -9.407], [-6.297, 5.344, -9.408], [-5.042, 7.113, -8.178], [-2.518, 3.554, -8.175], [-8.817, 8.003, -8.186], [0.003, 3.565, -8.178], [-7.556, 7.122, -8.181], [-5.037, 3.558, -8.171], [-6.296, 8.006, -8.177], [-1.262, 4.445, -8.175], [-1.255, 0.889, -8.179], [-3.782, 8.0, -8.172], [2.514, 3.556, -8.178], [-3.776, 4.444, -8.175], [-2.517, 6.226, -6.912], [-6.3, 5.337, -6.917], [-2.518, 2.665, -6.914], [-6.294, 8.898, -6.92], [-8.811, 8.892, -6.925], [-7.556, 6.232, -6.92], [-1.256, 1.778, -6.917], [-1.258, 5.335, -6.916], [-5.04, 6.228, -6.914], [0.003, 2.669, -6.921], [-7.555, 9.787, -6.917], [-3.779, 5.338, -6.916], [-2.52, 3.558, -5.66], [-6.295, 8.012, -5.661], [-1.259, 4.443, -5.662], [-3.78, 4.447, -5.66], [-7.553, 7.12, -5.664], [-6.297, 4.451, -5.658], [-5.04, 3.558, -5.658], [1.26, 4.448, -5.662], [-0.001, -0.004, -5.663], [0.002, 3.557, -5.662], [-8.813, 8.008, -5.664], [-5.037, 7.12, -5.659], [-7.556, 6.235, -4.406], [0.0, 2.669, -4.405], [-2.518, 6.229, -4.402], [-2.519, 2.668, -4.405], [-7.554, 9.791, -4.405], [-5.039, 6.23, -4.404], [-6.294, 8.904, -4.405], [-3.779, 5.343, -4.406], [1.259, 1.78, -4.409], [-1.258, 1.78, -4.406], [-6.299, 5.344, -4.404], [-1.261, 5.339, -4.408], [-7.553, 7.121, -3.147], [-6.294, 8.011, -3.147], [-2.518, 7.121, -3.147], [-3.777, 4.451, -3.147], [-5.036, 7.121, -3.147], [-3.777, 8.011, -3.147], [-2.518, 3.561, -3.147], [-1.259, 4.451, -3.147], [-7.553, 10.682, -3.147], [-8.812, 8.011, -3.147], [0.0, 3.561, -3.147], [-1.259, 0.89, -3.147], [-6.294, 8.902, -1.888], [-7.553, 6.231, -1.888], [-3.777, 5.341, -1.888], [-2.518, 6.231, -1.888], [-6.294, 5.341, -1.888], [-5.036, 6.231, -1.888], [-1.259, 5.341, -1.888], [-2.518, 2.67, -1.888], [-8.812, 8.902, -1.888], [-7.553, 9.792, -1.888], [-1.259, 1.78, -1.888], [0.0, 2.67, -1.888], [-7.553, 7.121, -0.629], [-6.294, 8.011, -0.629], [-2.518, 7.121, -0.629], [-3.777, 4.451, -0.629], [-5.036, 7.121, -0.629], [-3.777, 8.011, -0.629], [-2.518, 3.561, -0.629], [-1.259, 4.451, -0.629], [-7.553, 10.682, -0.629], [-8.812, 8.011, -0.629], [0.0, 3.561, -0.629], [1.259, 4.451, -0.629], [-6.294, 8.902, 0.629], [-7.553, 6.231, 0.629], [-3.777, 5.341, 0.629], [-2.518, 6.231, 0.629], [-6.294, 5.341, 0.629], [-5.036, 6.231, 0.629], [-1.259, 5.341, 0.629], [-2.518, 2.67, 0.629], [-8.812, 8.902, 0.629], [-7.553, 9.792, 0.629], [-1.259, 1.78, 0.629], [0.0, 2.67, 0.629], [-7.553, 7.121, 1.888], [-6.294, 8.011, 1.888], [-2.518, 7.121, 1.888], [-3.777, 4.451, 1.888], [-5.036, 7.121, 1.888], [-3.777, 8.011, 1.888], [-2.518, 3.561, 1.888], [-1.259, 4.451, 1.888], [-7.553, 10.682, 1.888], [-8.812, 8.011, 1.888], [0.0, 3.561, 1.888], [1.259, 4.451, 1.888], [-6.294, 8.902, 3.147], [-7.553, 6.231, 3.147], [-3.777, 5.341, 3.147], [-2.518, 6.231, 3.147], [-6.294, 5.341, 3.147], [-5.036, 6.231, 3.147], [-1.259, 5.341, 3.147], [-2.518, 2.67, 3.147], [-8.812, 8.902, 3.147], [-7.553, 9.792, 3.147], [-1.259, 1.78, 3.147], [0.0, 2.67, 3.147], [-0.0, -0.001, 4.409], [-1.26, 4.45, 4.406], [-0.001, 3.561, 4.406], [-2.52, 3.56, 4.41], [-8.811, 8.01, 4.406], [-7.552, 7.121, 4.406], [1.259, 4.45, 4.406], [-5.04, 3.56, 4.406], [-5.037, 7.122, 4.409], [-3.781, 4.448, 4.404], [-6.296, 8.015, 4.408], [-3.778, 8.012, 4.408], [0.004, 2.67, 5.665], [-2.516, 2.668, 5.667], [-8.81, 8.895, 5.667], [-2.516, 6.234, 5.665], [-1.259, 5.338, 5.663], [-7.553, 6.236, 5.666], [-1.254, 1.777, 5.665], [-7.554, 9.791, 5.667], [-3.773, 5.337, 5.664], [-5.035, 6.228, 5.665], [-6.298, 5.34, 5.665], [-6.292, 8.902, 5.668], [-3.773, 4.446, 6.921], [-8.812, 8.007, 6.925], [-5.034, 7.12, 6.925], [0.003, 3.566, 6.92], [-2.516, 3.559, 6.927], [-6.29, 8.012, 6.925], [-5.034, 3.565, 6.922], [-1.259, 4.447, 6.92], [-1.255, 0.887, 6.925], [-7.551, 7.127, 6.925], [-3.778, 8.009, 6.924], [-10.068, 7.12, 6.927], [-5.035, 6.207, 8.151], [-3.774, 5.359, 8.148], [-6.297, 5.357, 8.155], [-1.257, 5.359, 8.149], [-2.512, 2.648, 8.155], [-2.516, 6.214, 8.151], [-1.251, 1.8, 8.152], [1.26, 1.798, 8.151], [-7.551, 6.216, 8.154], [0.005, 2.652, 8.148], [-6.29, 8.922, 8.156], [-7.552, 9.768, 8.154], [-5.038, 6.807, 9.065], [-1.254, 4.766, 9.066], [-6.291, 4.758, 9.068], [-2.505, 3.245, 9.069], [-3.78, 4.761, 9.062], [-8.814, 8.319, 9.063], [-6.295, 8.327, 9.072], [-2.512, 6.804, 9.069], [-1.251, 1.201, 9.066], [-7.546, 6.811, 9.07], [-7.548, 10.366, 9.068], [0.004, 3.252, 9.061], [-6.008, 6.356, 12.229], [0.284, 4.568, 12.23], [-8.251, 7.928, 13.208], [-1.957, 6.151, 13.206], [-4.412, 5.217, 13.844], [1.884, 3.435, 13.845], [-4.156, 7.707, 14.436], [-0.379, 2.364, 14.436], [-0.184, 4.896, 15.043], [-6.478, 6.677, 15.046], [-2.698, 4.003, 15.291], [-6.475, 9.343, 15.294], [1.47, 3.728, 16.608], [-4.824, 5.508, 16.608], [-1.09, 2.868, 16.988], [-4.866, 8.208, 16.989], [-0.897, 5.4, 17.538], [-7.19, 7.18, 17.54], [-6.956, 9.686, 18.215], [-3.179, 4.345, 18.214], [0.582, 1.684, 18.583], [-3.194, 7.025, 18.583], [-1.521, 3.172, 19.744], [-5.298, 8.513, 19.745], [-1.535, 5.853, 20.114], [-7.83, 7.634, 20.114], [-3.823, 4.799, 20.783], [-7.6, 10.14, 20.783], [0.15, 1.991, 21.34], [-3.627, 7.333, 21.34], [0.109, 4.688, 21.72], [-6.185, 6.47, 21.721]]}, "structure_relaxed_in_r2scan": {"lattice_angstrom": [[2.518, 3.561, 0.0], [-10.071, 7.121, 0.0], [1.511, -0.867, 39.54]], "species": ["In", "In", "Ni", "Ni", "In", "In", "Ni", "Ni", "In", "In", "In", "In", "H", "H", "H", "H", "H", "H", "H", "H", "H", "H", "H", "H", "C", "C", "C", "C", "C", "C", "C", "C", "C", "C", "C", "C", "C", "C", "C", "C", "C", "C", "C", "C", "C", "C", "C", "C", "C", "C", "C", "C", "C", "C", "C", "C", "C", "C", "C", "C", "C", "C", "C", "C", "C", "C", "C", "C", "C", "C", "C", "C", "C", "C", "C", "C", "C", "C", "C", "C", "C", "C", "C", "C", "C", "C", "C", "C", "C", "C", "C", "C", "C", "C", "C", "C", "C", "C", "C", "C", "C", "C", "C", "C", "C", "C", "C", "C", "C", "C", "C", "C", "C", "C", "C", "C", "C", "C", "C", "C", "C", "C", "C", "C", "C", "C", "C", "C", "C", "C", "C", "C", "C", "C", "C", "C", "C", "C", "C", "C", "C", "C", "C", "C", "C", "C", "C", "C", "C", "C", "C", "C", "C", "C", "C", "C", "C", "C", "C", "C", "C", "C", "C", "C", "C", "C", "C", "C", "C", "C", "C", "C", "C", "C", "C", "C", "C", "C", "C", "C", "C", "C", "C", "C", "C", "C", "C", "C", "C", "C", "C", "C", "C", "C", "C", "C", "C", "C", "C", "C", "C", "C", "C", "C", "H", "H", "H", "H", "H", "H", "H", "H", "H", "H", "H", "H", "In", "In", "In", "In", "Ni", "Ni", "In", "In", "Ni", "Ni", "In", "In", "In", "In", "Ni", "Ni", "In", "In", "Ni", "Ni", "In", "In", "In", "In", "Ni", "Ni", "In", "In", "Ni", "Ni", "In", "In"], "cartesian_positions_angstrom": [[-3.505, 7.045, -16.468], [0.272, 1.706, -16.473], [-6.008, 6.145, -16.243], [0.287, 4.365, -16.245], [-2.06, 3.354, -15.685], [-5.835, 8.694, -15.683], [-8.063, 7.599, -15.055], [-1.768, 5.817, -15.053], [2.069, 3.106, -14.339], [-4.225, 4.881, -14.326], [-0.178, 4.692, -13.413], [-6.474, 6.476, -13.409], [-5.027, 6.803, -10.334], [-6.287, 8.325, -10.333], [-2.513, 3.244, -10.33], [-1.253, 4.768, -10.333], [-2.504, 6.806, -10.337], [-7.553, 10.364, -10.331], [-7.542, 6.805, -10.338], [-1.258, 1.208, -10.331], [-8.806, 8.332, -10.334], [0.002, 3.246, -10.328], [-3.77, 4.773, -10.338], [-6.28, 4.763, -10.332], [1.263, 1.801, -9.416], [-6.288, 8.921, -9.418], [-3.766, 5.36, -9.418], [-1.255, 5.36, -9.415], [-2.513, 2.649, -9.414], [-2.509, 6.215, -9.419], [-5.025, 6.212, -9.416], [0.002, 2.651, -9.412], [-7.548, 9.773, -9.414], [-1.255, 1.798, -9.413], [-7.542, 6.213, -9.419], [-6.283, 5.358, -9.418], [-5.03, 7.125, -8.186], [-2.514, 3.566, -8.185], [-8.806, 8.005, -8.189], [0.005, 3.567, -8.182], [-7.546, 7.124, -8.185], [-5.027, 3.565, -8.186], [-6.288, 8.008, -8.185], [-1.255, 4.448, -8.187], [-1.252, 0.887, -8.182], [-3.77, 8.006, -8.188], [2.523, 3.563, -8.182], [-3.772, 4.45, -8.186], [-2.509, 6.234, -6.923], [-6.29, 5.34, -6.924], [-2.513, 2.669, -6.922], [-6.289, 8.903, -6.924], [-8.808, 8.9, -6.925], [-7.548, 6.228, -6.923], [-1.251, 1.783, -6.922], [-1.254, 5.34, -6.925], [-5.03, 6.23, -6.924], [0.006, 2.672, -6.92], [-7.548, 9.789, -6.921], [-3.767, 5.344, -6.923], [-2.514, 3.562, -5.665], [-6.29, 8.009, -5.666], [-1.255, 4.449, -5.666], [-3.773, 4.45, -5.664], [-7.551, 7.121, -5.667], [-6.292, 4.45, -5.664], [-5.033, 3.562, -5.662], [1.265, 4.45, -5.666], [0.005, -0.0, -5.664], [0.006, 3.564, -5.661], [-8.809, 8.011, -5.663], [-5.032, 7.119, -5.663], [-7.551, 6.231, -4.406], [0.002, 2.668, -4.405], [-2.518, 6.231, -4.406], [-2.515, 2.67, -4.407], [-7.549, 9.792, -4.406], [-5.034, 6.23, -4.404], [-6.291, 8.902, -4.408], [-3.776, 5.342, -4.404], [1.263, 1.783, -4.405], [-1.257, 1.78, -4.407], [-6.293, 5.342, -4.406], [-1.258, 5.343, -4.407], [-7.553, 7.121, -3.147], [-6.294, 8.011, -3.147], [-2.518, 7.121, -3.147], [-3.777, 4.451, -3.147], [-5.036, 7.121, -3.147], [-3.777, 8.011, -3.147], [-2.518, 3.561, -3.147], [-1.259, 4.451, -3.147], [-7.553, 10.682, -3.147], [-8.812, 8.011, -3.147], [0.0, 3.561, -3.147], [-1.259, 0.89, -3.147], [-6.294, 8.902, -1.888], [-7.553, 6.231, -1.888], [-3.777, 5.341, -1.888], [-2.518, 6.231, -1.888], [-6.294, 5.341, -1.888], [-5.036, 6.231, -1.888], [-1.259, 5.341, -1.888], [-2.518, 2.67, -1.888], [-8.812, 8.902, -1.888], [-7.553, 9.792, -1.888], [-1.259, 1.78, -1.888], [0.0, 2.67, -1.888], [-7.553, 7.121, -0.629], [-6.294, 8.011, -0.629], [-2.518, 7.121, -0.629], [-3.777, 4.451, -0.629], [-5.036, 7.121, -0.629], [-3.777, 8.011, -0.629], [-2.518, 3.561, -0.629], [-1.259, 4.451, -0.629], [-7.553, 10.682, -0.629], [-8.812, 8.011, -0.629], [0.0, 3.561, -0.629], [1.259, 4.451, -0.629], [-6.294, 8.902, 0.629], [-7.553, 6.231, 0.629], [-3.777, 5.341, 0.629], [-2.518, 6.231, 0.629], [-6.294, 5.341, 0.629], [-5.036, 6.231, 0.629], [-1.259, 5.341, 0.629], [-2.518, 2.67, 0.629], [-8.812, 8.902, 0.629], [-7.553, 9.792, 0.629], [-1.259, 1.78, 0.629], [0.0, 2.67, 0.629], [-7.553, 7.121, 1.888], [-6.294, 8.011, 1.888], [-2.518, 7.121, 1.888], [-3.777, 4.451, 1.888], [-5.036, 7.121, 1.888], [-3.777, 8.011, 1.888], [-2.518, 3.561, 1.888], [-1.259, 4.451, 1.888], [-7.553, 10.682, 1.888], [-8.812, 8.011, 1.888], [0.0, 3.561, 1.888], [1.259, 4.451, 1.888], [-6.294, 8.902, 3.147], [-7.553, 6.231, 3.147], [-3.777, 5.341, 3.147], [-2.518, 6.231, 3.147], [-6.294, 5.341, 3.147], [-5.036, 6.231, 3.147], [-1.259, 5.341, 3.147], [-2.518, 2.67, 3.147], [-8.812, 8.902, 3.147], [-7.553, 9.792, 3.147], [-1.259, 1.78, 3.147], [0.0, 2.67, 3.147], [-0.0, 0.002, 4.404], [-1.258, 4.451, 4.405], [-0.0, 3.559, 4.404], [-2.517, 3.561, 4.403], [-8.81, 8.011, 4.403], [-7.551, 7.121, 4.403], [1.257, 4.451, 4.404], [-5.035, 3.559, 4.406], [-5.034, 7.12, 4.404], [-3.777, 4.451, 4.404], [-6.293, 8.01, 4.403], [-3.774, 8.011, 4.403], [-0.0, 2.669, 5.664], [-2.517, 2.671, 5.665], [-8.812, 8.901, 5.663], [-2.516, 6.23, 5.666], [-1.257, 5.338, 5.666], [-7.55, 6.231, 5.663], [-1.259, 1.78, 5.664], [-7.552, 9.792, 5.664], [-3.775, 5.338, 5.665], [-5.034, 6.23, 5.664], [-6.292, 5.338, 5.664], [-6.292, 8.9, 5.664], [-3.775, 4.446, 6.931], [-8.811, 8.008, 6.928], [-5.036, 7.128, 6.926], [0.001, 3.564, 6.926], [-2.516, 3.566, 6.928], [-6.294, 8.008, 6.929], [-5.034, 3.564, 6.929], [-1.258, 4.445, 6.93], [-1.259, 0.885, 6.927], [-7.551, 7.128, 6.924], [-3.775, 8.007, 6.929], [-10.07, 7.128, 6.927], [-5.035, 6.216, 8.157], [-3.776, 5.36, 8.16], [-6.295, 5.364, 8.155], [-1.255, 5.359, 8.16], [-2.513, 2.653, 8.158], [-2.514, 6.212, 8.161], [-1.257, 1.799, 8.154], [1.261, 1.8, 8.157], [-7.556, 6.215, 8.154], [0.002, 2.649, 8.156], [-6.296, 8.923, 8.157], [-7.553, 9.776, 8.157], [-5.041, 6.813, 9.072], [-1.253, 4.771, 9.078], [-6.296, 4.77, 9.071], [-2.511, 3.248, 9.074], [-3.777, 4.77, 9.078], [-8.818, 8.329, 9.072], [-6.293, 8.338, 9.077], [-2.512, 6.8, 9.08], [-1.252, 1.207, 9.071], [-7.556, 6.808, 9.07], [-7.554, 10.366, 9.073], [-0.0, 3.246, 9.07], [-6.027, 6.363, 12.179], [0.268, 4.576, 12.171], [-8.275, 7.95, 13.097], [-1.978, 6.168, 13.096], [-4.436, 5.235, 13.816], [1.858, 3.456, 13.817], [-4.144, 7.7, 14.447], [-0.37, 2.36, 14.446], [-0.197, 4.908, 15.006], [-6.491, 6.689, 15.008], [-2.7, 4.008, 15.233], [-6.476, 9.348, 15.232], [1.477, 3.724, 16.572], [-4.817, 5.505, 16.573], [-1.101, 2.877, 16.979], [-4.878, 8.218, 16.98], [-0.896, 5.402, 17.506], [-7.19, 7.183, 17.507], [-6.947, 9.682, 18.227], [-3.171, 4.341, 18.227], [0.588, 1.683, 18.562], [-3.189, 7.024, 18.563], [-1.505, 3.163, 19.741], [-5.281, 8.504, 19.742], [-1.523, 5.846, 20.077], [-7.818, 7.627, 20.078], [-3.798, 4.784, 20.798], [-7.576, 10.126, 20.797], [0.183, 1.969, 21.323], [-3.592, 7.309, 21.325], [0.123, 4.682, 21.73], [-6.17, 6.462, 21.731]]}}], "notes_on_the_results": {"notes": ["at hole barriers under 0.59 eV the Fermi level is inside r²SCAN's own valence band, whose holes may hold the barrier up", "the search could add or remove atoms at the chemical potentials given, as if from a reservoir, and the interface energy includes what that gained; had the two crystals been their only source, with pure elements left over, the same cells would give 0.29 J/m², or less if those elements reacted in turn"]}, "run_times": ["structure search with the learned potential PET-MAD, 3 runs (226 to 250 atoms): 2,228 to 2,930 s each on 16 vCPUs (AMD EPYC).", "r²SCAN relaxation in our DFT code (248 atoms): 1,453 s on 16 vCPUs (Intel Xeon).", "r²SCAN single point in our DFT code (248 atoms): 706 s on 16 vCPUs (AMD EPYC)."]}